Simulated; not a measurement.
{"formula": "Ni2SbSe2", "space_group": "P6_3/mmc", "property": "plasma frequency and Fermi velocity", "method": {"name": "r²SCAN+rVV10", "program": "The DFT code and BoltzTraP2 26.3.1", "known_error": "In our tests on 28 metals, its plasma frequencies missed the measured ones by 13% in the median and were mostly too high, most of all in the magnets Fe and FeSn, at 1.7 and 2.6 times the measured."}, "notes": ["BoltzTraP2 interpolated the bands from 260 irreducible k-points. The sums over the Fermi surface are at 300 K, without spin–orbit coupling. The plasma frequency is Drude's, unscreened. All electrons are taken to have one mean free path λ, which isn't calculated. Correlations that make electrons heavier are left out."], "structure": {"cell": {"a": 3.734, "c": 14.951}, "sites": [["Ni", "4e", 0, 0, 0.1591], ["Sb", "2c", "1/3", "2/3", 0.25], ["Se", "4f", "1/3", "2/3", 0.5884]], "relaxed_in": "r²SCAN+rVV10", "starting_structure": "a calculated one from the Alexandria database"}, "values": {"plasma_frequency_eV": 3.2, "rms_fermi_velocity_1e5_m_per_s": 4.19, "resistivity_times_mean_free_path_1e-16_ohm_m2": 20.8, "lowest_plasma_frequency_eV": 2.15, "highest_plasma_frequency_eV": 3.61, "resistivity_times_mean_free_path_along_best_axis_1e-16_ohm_m2": 16.3, "resistivity_times_mean_free_path_along_worst_axis_1e-16_ohm_m2": 47.6}, "ground_state": {"method": "r²SCAN+rVV10", "program": "dft", "energy_above_hull_meV_per_atom": 29, "magnetic_order": "none"}, "notes_on_the_results": {"notes": ["The plasma frequency is 3.61 eV in the ab plane and 2.15 along c, with a root mean square of 3.20. On their own k-mesh, these sums have 0.40 states per eV and atom at the Fermi level.", "The resistivity times λ is 16.3 × 10⁻¹⁶ Ω m² in the ab plane and 47.6 along c, with a harmonic mean of 20.8."]}, "run_times": {"this_property": ["r²SCAN+rVV10 single point with band energies, 5 runs (10 atoms, 363 k-points): from 9 s (bands at 60 k-points) to 25 s (bands at 320 k-points) on 16 vCPUs (AMD EPYC), summing to 81 s.", "BoltzTraP2, band interpolation and Boltzmann transport, 3 runs (10 atoms): from 3 s (12 bands, 60 irreducible k-points) to 4 s (11 bands, 260 irreducible k-points) on 4 vCPUs (AMD EPYC), summing to 10 s.", "Together these used 22 vCPU-minutes."]}}